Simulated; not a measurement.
{"title": "W dissolved in ZrN", "series": ["Guests in ZrN, between the sites", "Guests in ZrN, on the Zr site", "W in conducting nitrides, between the sites", "W in conducting nitrides, on a metal's site"], "method": "Plane-wave PAW DFT in our DFT code, in a neutral periodic cell of the ideal crystal, of fixed size, at 0 K, with no zero-point energy or spin–orbit coupling. The learned potential PET-OMat-S 1.0 proposed starting structures, and gives none of the values. r²SCAN relaxed them with quicker settings: a 2×2×2 k-mesh, a smearing of 0.2 eV, coarser grids, larger cores for a host's late metals, and plane waves that fade out around 390 eV. r²SCAN's energies are single points at those structures, on a 6×6×6 mesh (interpolated from a coarser one) with that cutoff at 510 eV and a search for lower electronic and magnetic states, and are extrapolated from a smearing of 0.1 eV to none. PBEsol, RPBE and optB86b-vdW gave single points on the coarse mesh, with spin only where r²SCAN has moments and with those structures stretched to each one's own lattice, and take r²SCAN's correction for the mesh. As a second code, VASP repeated r²SCAN's single points on the coarse mesh, at 600 eV and with its own PAW datasets, and takes the same correction. It's left out where its run seems to have lost the guest's moment, or didn't converge.", "definitions": "A solution energy is that of putting one guest atom in the crystal, and is positive where that costs energy. The guest comes from body-centred cubic W. A removed host atom goes to a reservoir at either of two limits. Each is where the host meets that pure element (hexagonal close-packed Zr; N₂ gas) or, if that comes first, where the other element's vacancies cost nothing. Each method has its own limits, which are named as in r²SCAN. These are outer bounds, which ignore antisites, the host's other compounds and any that the guest would form. A relaxation volume is by how much the defect would swell a free crystal, from the cell's pressure. The strain energy is roughly what that swelling would take off the solution energy, and hasn't been taken off. A route's highest saddle includes the making of any vacancy, and so is its activation energy in equilibrium, along its easiest direction. Routes and sites that aren't listed aren't compared, and may be lower.", "known_errors": "These solution energies haven't been checked against measurements. Interstitials' barriers in compounds haven't been checked against measurements. In compounds, activation energies were on average 51% off the measured ones, and 9 of 10 were too high. That misses our mark for the values. In tests, a final mesh 1.6 times as dense moved 9 solution energies by 0.03 eV on average (0.9% of their size, and 0.06 eV at most). Cells of twice the size moved 15 solution energies by 0.05 eV on average (1.4% of their size, and 0.19 eV at most). VASP in our DFT code's place moved 9 solution energies by 0.01 eV on average (0.3% of their size, and 0.03 eV at most).", "host": {"name": "ZrN", "structure": "rock salt", "space_group": "Fm-3m (225)", "r²SCAN lattice constants, Å": [4.586, 4.586, 4.586], "r²SCAN bulk modulus, GPa": 262, "supercell": "128 sites, at least 12.97 Å from their images", "formation energy, eV per atom": {"r²SCAN": -1.94, "PBEsol": -1.94, "RPBE": -1.54, "optB86b-vdW": -1.95, "r²SCAN in VASP": -1.95}, "r²SCAN mean Bader charges, e": {"Zr": 1.98, "N": -1.98}, "r²SCAN chemical potentials, in eV from the pure elements'": {"Zr-rich (where N vacancies cost nothing)": {"Zr": -0.4, "N": -3.48}, "N-rich (where Zr vacancies cost nothing)": {"Zr": -2.62, "N": -1.26}}}, "sites": {"on the Zr site": {"solution energy, eV": {"against pure Zr": {"r²SCAN": 4.07, "PBEsol": 3.78, "RPBE": 3.77, "optB86b-vdW": 3.81, "r²SCAN in VASP": 4.08}, "Zr-rich (where N vacancies cost nothing)": {"r²SCAN": 3.66, "PBEsol": 3.31, "RPBE": 3.31, "optB86b-vdW": 3.41, "r²SCAN in VASP": 3.67}, "N-rich (where Zr vacancies cost nothing)": {"r²SCAN": 1.45, "PBEsol": 0.34, "RPBE": 1.34, "optB86b-vdW": 0.59, "r²SCAN in VASP": 1.46}}, "agreement": "r²SCAN, PBEsol, RPBE and optB86b-vdW put its value against pure Zr from 3.77 to 4.07 eV, a spread of 7% of r²SCAN's value.", "in r²SCAN": {"guest's nearest atoms' distances, Å": {"N": [2.28, 2.29, 2.29, 2.29, 2.29, 2.29]}, "guest's Bader charge, e": 1.36, "guest's Bader volume, Å³": 14.0, "guest's moment, μB": 0.0, "relaxation volume, Å³": -4.4, "those distances in the perfect crystal, Å": {"N": [2.29, 2.29, 2.29, 2.29, 2.29, 2.29]}, "guest's distance from the site, Å": 0.01, "largest move of a host atom, Å": 0.04, "strain energy of the fixed cell, eV": 0.01, "atoms around the guest (x y z from it, Å)": "N -2.28 0.00 0.00; N 0.01 0.00 -2.29; N 0.01 -2.29 0.00; N 0.01 2.29 0.00; N 0.01 0.00 2.29; N 2.29 0.00 0.00; Zr -2.25 0.00 -2.26; Zr -2.25 -2.26 0.00; Zr -2.26 2.27 0.00; Zr -2.26 0.00 2.27; Zr 0.01 -2.26 -2.26; Zr 0.01 2.27 -2.26; Zr 0.01 -2.27 2.27; Zr 0.01 2.27 2.27; Zr 2.28 0.00 -2.27; Zr 2.28 -2.27 0.00; Zr 2.28 2.27 0.00; Zr 2.28 0.00 2.27"}}, "added, as an interstitial": {"solution energy, eV": {"r²SCAN": 10.73, "PBEsol": 10.77, "RPBE": 10.26, "optB86b-vdW": 10.61, "r²SCAN in VASP": 10.75}, "agreement": "r²SCAN, PBEsol, RPBE and optB86b-vdW put it from 10.26 to 10.77 eV, a spread of 5% of r²SCAN's value.", "in r²SCAN": {"form": "The guest lies off the sites, 1.15 Å from the nearest. Empty or shared site: Zr (1.2 Å from the guest). An atom of Zr (2.3 Å from the guest) lies off the sites, 2.09 Å from an atom of N.", "guest's nearest atoms' distances, Å": {"N": [2.02, 2.02, 2.02], "Zr": [2.28, 2.61, 2.61, 2.61]}, "guest's Bader charge, e": 0.44, "guest's Bader volume, Å³": 14.9, "guest's moment, μB": 0.0, "relaxation volume, Å³": 26.3, "atoms around the guest (x y z from it, Å)": "N -1.84 0.59 0.59; N 0.59 -1.84 0.59; N 0.59 0.59 -1.84; Zr 1.32 1.32 1.32; Zr -1.78 -1.78 0.68; Zr -1.78 0.68 -1.78; Zr 0.68 -1.78 -1.78; N -1.71 -1.71 -1.71; Zr -1.57 0.65 2.90; Zr -1.57 2.90 0.65; Zr 0.65 -1.57 2.90; Zr 0.65 2.90 -1.57; Zr 2.90 0.65 -1.57; Zr 2.90 -1.57 0.65; N 0.73 3.24 0.73; N 0.73 0.73 3.24; N 3.24 0.73 0.73", "strain energy of the fixed cell, eV": 0.37}}}, "compared": {"Zr-rich (where N vacancies cost nothing)": {"lowest of these sites": {"r²SCAN": "Zr site", "PBEsol": "Zr site", "RPBE": "Zr site", "optB86b-vdW": "Zr site", "r²SCAN in VASP": "Zr site"}, "each route's highest saddle over the guest on its lowest site, eV": {"as an interstitial": {"r²SCAN": 8.77, "PBEsol": 8.98, "RPBE": 8.46, "optB86b-vdW": 8.73, "r²SCAN in VASP": 8.79}, "by Zr vacancies": {"r²SCAN": 5.87, "PBEsol": 6.9, "RPBE": 5.41, "optB86b-vdW": 6.61, "r²SCAN in VASP": 5.87}}, "lowest of these routes": {"r²SCAN": "by Zr vacancies", "PBEsol": "by Zr vacancies", "RPBE": "by Zr vacancies", "optB86b-vdW": "by Zr vacancies", "r²SCAN in VASP": "by Zr vacancies"}}, "N-rich (where Zr vacancies cost nothing)": {"lowest of these sites": {"r²SCAN": "Zr site", "PBEsol": "Zr site", "RPBE": "Zr site", "optB86b-vdW": "Zr site", "r²SCAN in VASP": "Zr site"}, "each route's highest saddle over the guest on its lowest site, or in a pair with a vacancy where that lies lower, eV": {"as an interstitial": {"r²SCAN": 11.21, "PBEsol": 12.17, "RPBE": 10.66, "optB86b-vdW": 11.77, "r²SCAN in VASP": 11.23}, "by Zr vacancies": {"r²SCAN": 3.88, "PBEsol": 4.15, "RPBE": 3.66, "optB86b-vdW": 4.01, "r²SCAN in VASP": 3.88}}, "such a pair's depth under the lowest site, with its vacancy paid for and with no clusters, eV": {"on Zr sites": {"r²SCAN": 0.22, "PBEsol": 0.23, "RPBE": 0.22, "optB86b-vdW": 0.22, "r²SCAN in VASP": 0.22}}, "lowest of these routes": {"r²SCAN": "by Zr vacancies", "PBEsol": "by Zr vacancies", "RPBE": "by Zr vacancies", "optB86b-vdW": "by Zr vacancies", "r²SCAN in VASP": "by Zr vacancies"}}}, "run_times": ["r²SCAN relaxation of the perfect supercell, in our DFT code (128 atoms): 57 s on 16 vCPUs (AMD EPYC).", "r²SCAN single points at the full cutoff, on the fine mesh with a search for lower electronic states, and on the coarse mesh, in our DFT code, 4 runs (128 to 129 atoms): 1,172 to 2,386 s each on 16 vCPUs (Intel Xeon).", "single points in PBEsol, RPBE, optB86b-vdW, in our DFT code, 3 runs (128 to 129 atoms): 121 to 938 s each on 8 vCPUs (AMD EPYC, Intel Xeon).", "relaxations of a reference crystal or molecule in each functional, in our DFT code, 8 runs (1 to 2 atoms): 6 to 15 s each on 8 vCPUs (AMD EPYC).", "a search for single sites' forms with the learned potential PET-OMat-S 1.0, which only proposes structures (128 atoms): 96 s on 4 vCPUs (AMD EPYC).", "r²SCAN relaxations of one site, in our DFT code (128 atoms): 262 s on 8 vCPUs (AMD EPYC).", "r²SCAN single points at the full cutoff, on the fine mesh with a search for lower electronic states, and on the coarse mesh, in our DFT code (128 atoms): 1,092 s on 32 vCPUs (AMD EPYC 9755).", "a search for forms and paths with the learned potential PET-OMat-S 1.0, which only proposes structures (129 atoms): 1,336 s on 8 vCPUs (AMD EPYC).", "a stretch of the search for the lowest path, which is many r²SCAN relaxations and elastic bands, in our DFT code, 3 runs (129 atoms): 2 to 4,003 s each on 16 vCPUs (AMD EPYC).", "single points in HSE06, in our DFT code (129 atoms): 4,450 s on 32 vCPUs (Intel Xeon)."]}